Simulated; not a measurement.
{"formula": "BaAg2MgV2O8", "space_group": "P-3", "property": "point defect", "of": {"defect": "Mo on V's site"}, "method": {"name": "HSE06 supercell at one k-point, with the atoms held where r²SCAN left them after a search in PBEsol, and corrected for its size", "program": "VASP 6.6.1, with our DFT code for the band gap and the permittivities, and pydefect 0.10.1 for the correction"}, "notes": ["Charges from +1 to −1 were calculated, in a supercell of 84 atoms whose images lie 9.5 Å apart. There, at one mean-value k-point, away from Γ, VASP relaxed eleven defect structures with PBEsol, and then, with r²SCAN, the best at each charge that the defect held. A relaxation stops, often at its first step in the second functional, once it is predicted to gain under 4 meV more in the first or 8 meV in the second, and that gain is counted. One that runs out of steps may have up to 50 meV left. The size correction (after Kumagai and Oba) uses a static permittivity of 10.4 to 16.7 by axis.", "Where Mo has a partly filled d or f shell, its levels are less sure, since its structures and spins come from semilocal functionals, and a hybrid too can misplace such a shell.", "Each charge's spin was chosen at a k-point that splits degenerate levels, and in PBEsol unless another came close there, so a higher one may be the true one. Only the nearest neighbours are listed, so longer bonds may be left out.", "The remaining notes are on the crystal's structure and ground state.", "r²SCAN puts Cu's and Ag's filled d levels too high, so such a compound's gap is typically 0.8 to 1.5 eV too narrow, and can close."], "caution": "Some of these results are doubtful; see the notes after them.", "values": {"host_band_gap_eV": 4.42, "stable_charges": [1, 0, -1], "transition_levels": [{"charges": "+1/0", "above_valence_band_eV": 3.37, "below_conduction_band_eV": 1.06}, {"charges": "0/-1", "above_valence_band_eV": 3.91, "below_conduction_band_eV": 0.52}]}, "structure": {"cell": {"a": 5.509, "c": 7.215}, "sites": [["Ag", "2d", "1/3", "2/3", 0.3175], ["Ba", "1a", 0, 0, 0], ["Mg", "1b", 0, 0, 0.5], ["V", "2d", "1/3", "2/3", 0.7489], ["O", "2d", "1/3", "2/3", 0.9815], ["O", "6g", 0.0897, 0.3331, 0.6757]], "relaxed_in": "r²SCAN", "starting_structure": "a calculated one from the Materials Cloud three-dimensional crystals database, as copied in the data set Massive Atomic Diversity"}, "ground_state": {"method": "r²SCAN", "program": "our DFT code", "energy_above_hull_meV_per_atom": 0, "magnetic_order": "none"}, "notes_on_the_results": {"notes": ["VASP then ran HSE06 on three of the defect's structures and on the perfect cell, with the atoms held. Those are the states that were stable in r²SCAN or might become so, with any other spin that lay lowest in PBEsol but that neither of the two could hold, and the hybrid hasn't tested any other charge. The valence-band top is the perfect cell's highest level, moved by r²SCAN's step from its k-point to the true top, and the gap of 4.4 eV is HSE06's by our DFT code.", "As the Fermi level rises through the gap, the defect's charge goes from +1 to 0, then −1. (+1/0) lies 3.37 eV above the valence-band top and 1.06 eV below the conduction-band bottom. (0/−1) lies 3.91 eV above the valence-band top and 0.52 eV below the conduction-band bottom.", "Counting from the valence-band top, the study from r²SCAN's energies, in the same gap, has (+1/0) at 3.43 eV; (0/−1) at 3.76 eV.", "At a charge of +1, it has 4 O at 1.74 to 1.79 Å, where V had 4 O at 1.68 to 1.73 Å. At a charge of 0, with one unpaired electron and 77% of the atoms' spin on one Mo, it has 4 O at 1.79 to 1.85 Å, where V had 4 O at 1.68 to 1.73 Å. At a charge of −1, it has 4 O at 1.80 to 1.86 Å, where V had 4 O at 1.68 to 1.73 Å, and one O atom has moved 0.8 Å off its site.", "In the study in r²SCAN, the last electron at a charge of −1 is bound hardly more deeply, if at all, than one that traps itself in the perfect crystal, which gains 0.70 eV with its self-interaction avoided. So it may belong or pass to the host, and that charge may not be stable. In such a compound of V, HSE06's gap may be too wide as well as too narrow, and the levels' depths err with it."], "on_the_method": {"known_error": "Twenty donors' levels were 0.13 eV from measured ones on average, but the eight deeper than 0.1 eV were 0.3 off and the worst 1.2."}}, "run_times": {"this_property": ["Our DFT code, r²SCAN single point (14 atoms, 4×4×4 k-mesh): 8 s on 4 vCPUs (AMD EPYC).", "Our DFT code, HSE06 single point with band energies (14 atoms, 24 k-points, bands at 2 k-points): 29 s on 16 vCPUs (AMD EPYC).", "Our DFT code, r²SCAN single point with band energies (14 atoms, 108 k-points, bands at 4 k-points): 10 s on 4 vCPUs (AMD EPYC).", "Our DFT code, r²SCAN DFPT Γ-point phonons, permittivity and Born charges with their ground state (14 atoms, 4×4×4 k-mesh, further k-points of its own for the field's response): 22 s on 16 vCPUs (AMD EPYC).", "Our DFT code, r²SCAN DFPT Γ-point phonons with their ground state (14 atoms, 192 k-points): 46 s on 16 vCPUs (AMD EPYC).", "pydefect, finite-size charge corrections, 12 runs: 2 to 3 s each on 4 vCPUs, summing to 25 s.", "Its runs, timed or not, include those on the perfect crystal, and the semilocal search for the defect's structures."]}}